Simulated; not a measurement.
{"formula": "La3AuSnS7", "space_group": "P6_3", "property": "Seebeck coefficient against doping and temperature", "of": {"carriers": "holes"}, "method": {"name": "Boltzmann equation at a constant relaxation time, on r²SCAN's bands with spin–orbit coupling", "program": "The DFT code and BoltzTraP2 26.3.1", "known_error": "In our only tests with gaps over 1 eV in r²SCAN, on three oxides and TiCoSb, whose gaps reach 2.2 eV, it fell short of all 14 measured coefficients, typically by a third. Our checks add no k-points between the lines that a note describes, so a value can occasionally be off by several times what they show, above all where many bands cross near an edge, as in a supercell."}, "notes": ["Each mass is that of one parabolic band with as many holes and the same conductivity or Seebeck coefficient.", "The values without an axis are for grains of all orientations side by side.", "While one sign of carrier conducts, the coefficient depends on how the relaxation time changes with energy, and not on its length. The second set of values has scattering in proportion to the density of states, which in doped crystals missed measurements by more, nearly always falling short, and sometimes had the wrong sign.", "The highest power factor is sought among the dopings of 10¹⁷ to 10²¹ per cm³ that give the coefficient the carriers' own sign, and leave the Fermi level within 0.5 eV of the gap.", "Doping only moves the Fermi level in the static crystal's bands, which is crude at 10²¹ per cm³. Phonon drag and polarons are left out, and whether the crystal can be so doped or so heated isn't calculated.", "The remaining notes are on the crystal's structure and ground state.", "The gap in r²SCAN is typically 20 to 30% too narrow, by our tests."], "structure": {"cell": {"a": 10.453, "c": 6.091}, "sites": [["La", "6c", 0.1312, 0.3579, 0], ["Au", "2a", 0, 0, 0.0366], ["Sn", "2b", "1/3", "2/3", 0.4216], ["S", "2b", "1/3", "2/3", 0.8089], ["S", "6c", 0.0947, 0.5776, 0.2548], ["S", "6c", 0.0996, 0.2656, 0.523]], "relaxed_in": "r²SCAN", "starting_structure": "a guess, made by putting other elements into another crystal's structure, and relaxing or resizing it with learned potentials"}, "values": {"net_doping_per_cm3": [1e+18, 1e+19, 1e+20, 1e+21], "seebeck_coefficient_microvolt_per_K": {"300 K": [541, 345, 171, 67], "600 K": [668, 471, 279, 115], "900 K": [731, 533, 337, 154]}, "seebeck_coefficient_with_scattering_by_density_of_states_microvolt_per_K": {"300 K": [468, 272, 90, -21], "600 K": [578, 380, 187, 30], "900 K": [649, 450, 255, 80]}, "seebeck_coefficient_by_axis_microvolt_per_K": {"a": {"300 K": [534, 338, 162, 45], "600 K": [648, 450, 257, 87], "900 K": [703, 505, 308, 120]}, "c": {"300 K": [577, 383, 222, 119], "600 K": [738, 540, 348, 170], "900 K": [793, 595, 398, 207]}}, "conductivity_over_relaxation_time_1e18_per_ohm_m_s": {"300 K": [0.021, 0.2, 1.8, 9.7], "600 K": [0.012, 0.11, 1.1, 7.2], "900 K": [0.0075, 0.074, 0.72, 5.6]}, "conductivity_over_relaxation_time_by_axis_1e18_per_ohm_m_s": {"a": {"300 K": [0.026, 0.26, 2.3, 10], "600 K": [0.013, 0.13, 1.2, 7.1], "900 K": [0.0077, 0.076, 0.73, 5.1]}, "c": {"300 K": [0.0088, 0.088, 0.85, 8.8], "600 K": [0.008, 0.08, 0.79, 7.5], "900 K": [0.007, 0.07, 0.7, 6.6]}}, "fermi_level_below_the_valence_band_top_eV": {"300 K": [-0.1, -0.04, 0.04, 0.14], "600 K": [-0.28, -0.16, -0.03, 0.11], "900 K": [-0.49, -0.31, -0.13, 0.07]}, "conductivity_mass_in_electron_masses": {"300 K": [1.4, 1.4, 1.6, 2.9], "600 K": [2.4, 2.5, 2.6, 3.9], "900 K": [3.8, 3.8, 3.9, 5.0]}, "seebeck_mass_in_electron_masses": {"300 K": [1.4, 1.5, 1.6, 2.3], "600 K": [1.9, 1.9, 2.0, 2.1], "900 K": [2.1, 2.1, 2.1, 2.1]}, "highest_power_factor_over_relaxation_time_1e10_W_per_m_K2_s": {"300 K": 5.9, "600 K": 11, "900 K": 14}, "doping_at_that_power_factor_per_cm3": {"300 K": 4e+20, "600 K": 4e+20, "900 K": 7e+20}, "seebeck_coefficient_at_that_power_factor_microvolt_per_K": {"300 K": 109, "600 K": 171, "900 K": 183}, "gap_of_these_bands_eV": 2.19}, "ground_state": {"method": "r²SCAN", "program": "dft", "energy_above_hull_meV_per_atom": 0, "magnetic_order": "none"}, "notes_on_the_results": {"notes": ["The bands have a gap of 2.19 eV, against a gap of 2.26 eV without spin–orbit coupling. r²SCAN puts empty f bands too low and filled ones too high, so these results would be unreliable if the narrow f bands of La lay near a band edge, which this calculation doesn't tell.", "Within 0.3 eV of their top, the valence bands have maxima at a point near k = (0, 0, 0.32) (2 valleys, in one spin–orbit branch), at a point near k = (0, 0, 0.42) (2 valleys, in one spin–orbit branch, 0.12 eV lower), at M (3 valleys, in one spin–orbit branch, 0.13 eV lower), at Γ (one valley, 0.16 eV lower) and further off at other points. Here k is in the reciprocal axes of the conventional cell. Valleys with a barrier of under 15 meV between them count as one. Where the coupling parts the spins, a valley that is named for a point may lie beside it. Where two bands cross, the interpolation can make the crossing look like a valley.", "The sums count the calculated bands' states within 1.2 eV of the band edges, with BoltzTraP2's limit on the Fermi function's argument (fd._FD_XMAX) set to 60. For the second set, our script finds the mean squared velocity at each energy in bins of 0.005 meV, on up to eight randomly shifted k-meshes.", "BoltzTraP2 interpolated the bands from 344 k-points that symmetry leaves distinct, and misses further points near the edges by about 4 meV. The crystal's lattice planes lie up to 9.1 Å apart, so each k-point near a band edge was put on a line of 16 across the zone, at right angles to those planes. As a check, the sums were repeated with lines of half as many, with other random shifts. That changes the given tables of Seebeck coefficients and conductivities by 2% or less, with a coefficient's size taken as at least 86 μV/K and at most 500."]}, "run_times": {"this_property": ["r²SCAN+SOC single point with band energies, 3 runs (24 atoms, 36 k-points): from 2.3 min (bands at 16 k-points) to 3.6 min (bands at 86 k-points) on 16 vCPUs (Intel Xeon), summing to 9.1 min.", "r²SCAN+SOC single point with band energies, 2 runs (24 atoms, 36 k-points, bands at 110 k-points): 6.5 to 7.6 min each on 16 vCPUs (Intel Xeon).", "BoltzTraP2, band interpolation and Boltzmann transport, 2 runs (24 atoms, 72 bands): 48 s (344 irreducible k-points) and 53 s (160 irreducible k-points) on 4 vCPUs (AMD EPYC).", "BoltzTraP2, band interpolation and search for valleys (24 atoms, 72 bands, 130 irreducible k-points): 3 s on 4 vCPUs (AMD EPYC).", "Together these used 6.3 vCPU-hours."]}}